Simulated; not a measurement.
{"title": "Selective deposition: a molecule's loss from a full layer of BuSH [butanethiol] on dried amorphous SiO₂, with strained, exposed Si and 1.4 free OH per nm², by heat", "notation": "A star marks what is bound to the surface. Where an atom or a bond is called the face's, it may be the layer's.", "scope": "Only a few sorts of loss were searched, and “the by-product” is whatever leaves the layer. The molecule's going back as it came isn't among them. A step that takes a proton of the face's was tried only for a molecule with one nearby. No other isomer of what leaves was searched.", "series": [{"series": "Selective deposition: a molecule's loss from a layer of BuSH [butanethiol] on each surface, by heat", "what_changes": "the surface"}, {"series": "Selective deposition: a molecule's loss from a layer of each inhibitor on dried amorphous SiO₂, with strained, exposed Si and 1.4 free OH per nm², by heat", "what_changes": "the inhibitor"}], "method": {"slab": "The slab was cut from a glass that the learned potential PET-MAD-S 1.6 quenched from the melt, and that r²SCAN+rVV10 relaxed to zero stress. Its lower part is held, and the cut bonds there are capped with H or OH. That potential chose which silanols to condense, and annealed the top, and r²SCAN+rVV10 then chose among several forms. It carries a layer of C₄H₉S and H from BuSH, held by S–Si bonds, in which each molecule has opened one of the face's own bonds (BuSH → C₄H₉S* + H*), with 1 in the cell, or 0.7 per nm². Learned potentials proposed that packing, and it's full by our own criterion. For each sort of loss up to three molecules were tried, from the half that the potential finds better held (or the nearest pairs, for a disulfide), and the easiest is given. A weaker one may go sooner, and the last ones later. For this record DFT relaxed all but the 34 held atoms of the slab's 110 (Si₂₉C₄H₁₈SO₅₈), in a periodic cell of 12.05 by 12.04 Å at 91° (1.45 nm²) that is 27.5 Å high.", "dft": "Plane-wave PAW DFT, with a cutoff of 540 eV (around which the plane waves fade out), the Γ point alone, Gaussian smearing of 0.01 eV and a dipole correction. Each gas is one molecule in a box, at the same cutoff. Structures were converged on r²SCAN+rVV10's own forces, to 0.03 eV/Å unless a doubt says otherwise, by our optimiser, in which a learned potential only chooses the next point. Each energy is then a single point with a search for lower electronic states, magnetic ones included. The values in HSE06-D3(BJ), optB88-vdW, rev-vdW-DF2 and ωB97M-V are such single points on r²SCAN+rVV10's structures, and not those methods' own minima or saddles.", "search_for_reactions": "The sorts of reaction were chosen by rule, from the molecule's groups and the face's sites. Each was searched with the potential PET-MAD (PET-MAD-S 1.6, learned from r²SCAN without spin), with D3(BJ) added, from many conformers at a few sites of each kind, by climbing from half-made bonds and by driving them. DFT followed the likeliest paths of the likeliest sorts, going by their tops and by how firmly their products are held. A product is its own path's, and a lower one may lie at another site. A saddle has a negative curvature in DFT, and was followed down on both sides. No barrier was searched for between the layer and a path's own start. A lower path, or another reaction altogether, may exist.", "warnings": "The optimiser's points go through the program's interface for dynamics, which can warn of a trajectory's energy whenever the search jumps to an unrelated structure. A real change of electronic state at a given structure shows against its single point, and is then listed as a doubt.", "states": "All of these are r²SCAN+rVV10's, unless a key names another method. An atom's number is its place in the cell, and a bonded neighbour is any atom within about 1.3 times the sum of the covalent radii, which at a saddle can be a mere contact. Energies count from the surface before the step, with any arriving gas far away. An imaginary wavenumber is from DFT's curvature along a direction that the optimiser's model gave, so its size is a lower limit. A slab's gap and edges are those of the whole thin slab at its k-points, surface states and underside included, so they aren't the material's own. Where a molecule has no bound empty level, its LUMO is a state of its box. The dipole is the whole cell's, and is positive where its positive end is on top. Lists of vibrations hold the other atoms still, and so can give a smaller imaginary one. Positions are those of the molecule and the atoms that hold it, with the vacuum along +z."}, "known_errors": ["This method's transition states missed our check against measurements: r²SCAN+rVV10 put 18 of 19, mostly of small molecules on silicon and metals, lower against the gas than experiments do, and was off by 0.38 eV on average (76% of their mean size, or 3.7 decades in a rate at 250 °C), and rev-vdW-DF2 by 0.30 eV (59%). A second check judged r²SCAN+rVV10's mean errors by pass marks that we fixed beforehand. Its measurements are mostly of small molecules, and its desorptions mostly of weakly bound ones, near 200 K. The 55 free-energy barriers to desorption from metals were 22% off, mostly too high, which passes, but is no better than guessing one value for all (rev-vdW-DF2 was 30% off, mostly too low, and misses). Without Au and Ag r²SCAN+rVV10's error is 32%, which would miss. The 31 on bare oxides and graphite were 18% off, which passes (rev-vdW-DF2 was 29% off, and misses). The 20 prefactors of desorption were 1.5 decades off, mostly too high, which only just passes, but is no better than guessing one value for all. The 16 free-energy barriers to a first reaction on metals were 26% off, mostly too low, which misses (rev-vdW-DF2 was 26% off, mostly too low, and misses). The 14 free-energy barriers to a layer's decomposition on metals were 51% off, mostly too high, which misses, and is no better than guessing one value for all (rev-vdW-DF2 was 50% off, and misses). The worst was four times too high, in a perfect layer that left its fragments no free site, and 3 more layers gave no value. The 10 chances that a precursor reacts at a collision were 4.2 decades off, too high in 8, which misses, and is no better than guessing one value for all (rev-vdW-DF2 was 4.0 decades off, too high in 8, and misses). About half of those references are our estimates from the dose that saturates a face, whereas the calculation is for its best site. The 12 chances that H₂ or CH₄ reacts at a collision with a metal were 1.6 decades off, too high in 12, which passes (rev-vdW-DF2 was 1.0 decades off, too high in 10, and passes). The 43 full layers' densities were 27% off, which misses. On metals the outcome was right for 42 of 43 molecules that react on heating, and 18 of 27 that leave whole, which misses. Another 5 of its slowest cases hadn't ended. No rate was checked for a precursor of Mo, Ru or Hf, on a native oxide, or for any precursor on a layer.", "Outside the rates, energies are electronic ones, extrapolated to no smearing, with no zero-point, thermal or entropy terms and no spin–orbit coupling. They hold for this slab and coverage, and the slab's size wasn't varied for this case.", "The layer is one small, perfect patch, and its neighbours' rearranging adds noise to every energy. A molecule beside a gap, a step or an earlier loss may go much sooner. One that has made further bonds to the face or to its neighbours, which this layer leaves out, may go much later.", "These are calculated steps on ideal slabs, and no forecast of whether or where a film grows, even where the methods agree. A rule that we built on such steps called 22 of 50 published cases of selective deposition rightly (44%), where always saying “no selectivity” gets 25.", "The dried SiO₂ slab isn't in its lowest form. The values here count from the slab as it was prepared, unless they say otherwise."], "doubts": ["This is one patch of 1.5 nm² of one glass, whose sites differ from each other and from other patches'. It has strained small rings, and hollows about 5 Å deep. Its two silanols are a vicinal pair, with no hydrogen bond. One top Si is strongly flattened, and may be unusually reactive."], "reactions": [{"sort": "loss of an alkene", "equation": "C₄H₉S* → C₄H₈ + SH*", "reacting_bonds": {"where_the_path's_search_began": "with a hydrogen going to an S atom bonded to one C and one Si, for the first molecule that was tried", "bonds_to_form": ["H106–S100"], "bonds_to_break": ["S100–C99", "C98–H106"]}, "outcome": "One saddle was found on the path.", "values": [{"quantity": "energy of the highest saddle, from the surface before it", "eV": {"r²SCAN+rVV10": 2.45, "HSE06-D3(BJ)": 2.52, "optB88-vdW": 2.31, "rev-vdW-DF2": 2.29, "ωB97M-V": 2.58}, "agreement": "The slab's 5 methods with dispersion agree on the sign, and span 0.29 eV, or 12% of r²SCAN+rVV10's value."}, {"quantity": "reaction energy with all the products on the surface, from the surface before it", "eV": {"r²SCAN+rVV10": 0.93, "HSE06-D3(BJ)": 0.94, "optB88-vdW": 0.79, "rev-vdW-DF2": 0.84, "ωB97M-V": 0.89}, "agreement": "The slab's 5 methods with dispersion agree on the sign, and span 0.15 eV, or 16% of r²SCAN+rVV10's value."}, {"quantity": "reaction energy with the by-product in the gas, from the surface before it", "eV": {"r²SCAN+rVV10": 1.37, "HSE06-D3(BJ)": 1.45, "optB88-vdW": 1.39, "rev-vdW-DF2": 1.23, "ωB97M-V": 1.35}, "agreement": "The slab's 5 methods with dispersion agree on the sign, and span 0.22 eV, or 16% of r²SCAN+rVV10's value."}, {"quantity": "desorption energy of the by-product, which includes the surface's relaxation afterwards, with no barrier searched for", "eV": {"r²SCAN+rVV10": 0.44, "HSE06-D3(BJ)": 0.51, "optB88-vdW": 0.6, "rev-vdW-DF2": 0.39, "ωB97M-V": 0.46}, "agreement": "The slab's 5 methods with dispersion agree on the sign, and span 0.21 eV, or 48% of r²SCAN+rVV10's value."}], "states": [{"state": "the path's start", "is": "a minimum", "energy_eV": 0.01, "lengths_Å": {"H106–S100": 2.96, "S100–C99": 1.85, "C98–H106": 1.09}}, {"state": "the saddle", "is": "a saddle", "energy_eV": 2.45, "lengths_Å": {"H106–S100": 2.43, "S100–C99": 2.79, "C98–H106": 1.25}, "angles_deg": {"C99–S100–H106": 31, "C98–H106–S100": 151}, "imaginary_wavenumber_per_cm": 873, "bonded_neighbours_Å": {"C98": "H107 1.09, H106 1.25, C99 1.39, C97 1.50", "C99": "H109 1.08, H108 1.08, C98 1.39", "S100": "Si71 2.04", "H106": "C98 1.25"}, "bader_charges_e": {"C98": -0.06, "C99": 0.03, "S100": -1.32, "H106": 0.2}, "gap_eV": {"r²SCAN+rVV10": 2.49, "HSE06-D3(BJ)": 3.28}, "dipole_e_Å": -0.28}, {"state": "the path's end", "is": "a minimum", "energy_eV": 0.93, "lengths_Å": {"H106–S100": 1.35, "S100–C99": 3.71, "C98–H106": 3.47}, "bonded_neighbours_Å": {"C98": "H107 1.09, C99 1.33, C97 1.49", "C99": "H109 1.08, H108 1.09, C98 1.33", "S100": "H106 1.35, Si71 2.11", "H106": "S100 1.35"}, "bader_charges_e": {"C98": -0.01, "C99": -0.07, "S100": -0.74, "H106": 0.03}, "gap_eV": {"r²SCAN+rVV10": 4.57, "HSE06-D3(BJ)": 5.3}, "dipole_e_Å": -0.47}, {"state": "the surface after the step", "is": "a minimum", "lengths_Å": {"H106–S100": 1.35}, "bonded_neighbours_Å": {"S100": "H106 1.35, Si71 2.11", "H106": "S100 1.35"}, "bader_charges_e": {"S100": -0.7, "H106": 0.0}, "gap_eV": {"r²SCAN+rVV10": 5.44, "HSE06-D3(BJ)": 6.23}, "band_edges_from_the_vacuum_eV": {"r²SCAN+rVV10": {"highest_filled": -7.59, "lowest_empty": -2.14}, "HSE06-D3(BJ)": {"highest_filled": -8.17, "lowest_empty": -1.94}}, "dipole_e_Å": -0.52}, {"state": "the leaving gas", "is": "a molecule of C₄H₈", "bonded_neighbours_Å": {"C98": "H107 1.09, C99 1.33, C97 1.49", "C99": "H109 1.08, H108 1.08, C98 1.33"}, "bader_charges_e": {"C98": -0.03, "C99": -0.05}, "homo_lumo_gap_eV": {"r²SCAN+rVV10": 5.96, "HSE06-D3(BJ)": 6.55}}], "vibrations_at_its_top": {"method": "r²SCAN+rVV10, harmonic, with imaginary wavenumbers written as negative", "moving_atoms": "C4H9S", "zero_point_energy_less_the_reactants_eV": -0.17, "wavenumbers_per_cm": [3271, 3162, 3141, 3125, 3102, 3057, 3025, 3008, 2075, 1509, 1497, 1489, 1453, 1436, 1408, 1331, 1301, 1294, 1188, 1164, 1117, 1047, 1021, 987, 955, 842, 795, 635, 453, 423, 289, 269, 261, 191, 136, 121, 90, 84, 73, 43, 28, -879]}, "positions_Å": {"the saddle": "Si71 10.38 1.09 14.56; C96 15.72 4.47 15.54; C97 15.52 3.17 16.31; C98 14.81 2.12 15.51; C99 14.10 1.05 16.07; S100 11.36 1.56 16.28; H101 16.21 4.28 14.58; H102 14.76 4.96 15.34; H103 16.35 5.15 16.10; H104 14.99 3.34 17.25; H105 16.49 2.74 16.57; H106 13.56 2.27 15.54; H107 15.03 2.05 14.44; H108 13.92 1.00 17.13; H109 13.75 0.23 15.46", "the surface after the step": "Si71 10.30 0.99 14.45; S100 11.27 1.30 16.30; H106 12.47 0.89 15.84"}}], "rates": {"about": "Rates are by transition-state theory, from each named method's energies on r²SCAN+rVV10's structures, with a value for each temperature. The spread is the range of the methods' logarithms. rev-vdW-DF2 and optB88-vdW are close kin, so their agreement shows little. Gases are ideal, with their translation, rigid rotation, symmetry number and spin. Calculated vibrations are r²SCAN+rVV10's harmonic ones, of the whole molecule and of the surface's light atoms that it engages. A small imaginary one counts as real, and any under 50 cm⁻¹ is raised to that. Every site is taken to cover 0.2 nm², to match the calculated one, to ignore its neighbours and to trap each molecule that strikes it while it's empty. Desorption follows from that by detailed balance. “At once” marks a constant over kT/h, about 10¹³ s⁻¹, where this theory fails and no spread is given. A reaction's rate is how fast an unreacted site is converted for good, if that were its only reaction. A layer's group that leaves as a molecule counts as lost only once it's in the gas. Tunnelling, other conformers and a weakly bound molecule's free gliding are left out, so the spread isn't the whole error. These are single steps on an ideal face, and not rates of growth.", "celsius": [150, 250, 350, 450], "reactions": [{"equation": "C₄H₉S* → C₄H₈ + SH*", "vibrations": "calculated", "over_its_transition_state": {"log10_prefactor_per_second_at_250_C": 14.4, "arrhenius_activation_energy_eV_at_250_C": {"r²SCAN+rVV10": 2.35, "rev-vdW-DF2": 2.19, "optB88-vdW": 2.2, "HSE06-D3(BJ)": 2.42, "ωB97M-V": 2.48}, "log10_rate_constant_per_second": {"r²SCAN+rVV10": [-13.6, -8.2, -4.6, -1.9], "rev-vdW-DF2": [-11.7, -6.7, -3.3, -0.8], "optB88-vdW": [-11.8, -6.8, -3.4, -0.9], "HSE06-D3(BJ)": [-14.4, -8.9, -5.1, -2.4], "ωB97M-V": [-15.1, -9.5, -5.7, -2.9], "spread": [3.4, 2.8, 2.4, 2.1]}}, "log10_reverse_rate_constant_per_second": {"r²SCAN+rVV10": [-5.9, -2.4, -0.1, 1.6], "rev-vdW-DF2": [-5.1, -1.8, 0.5, 2.1], "optB88-vdW": [-5.8, -2.3, 0.0, 1.7], "HSE06-D3(BJ)": [-6.6, -3.0, -0.6, 1.2], "ωB97M-V": [-8.0, -4.1, -1.5, 0.4], "spread": [2.9, 2.3, 2.0, 1.7]}, "desorption_of_its_by_product": {"log10_rate_constant_per_second": {"r²SCAN+rVV10": [12.4, "at once", "at once", "at once"], "rev-vdW-DF2": [12.9, "at once", "at once", "at once"], "optB88-vdW": [10.4, 11.6, 12.3, 12.8], "HSE06-D3(BJ)": [11.5, 12.4, 13.0, "at once"], "ωB97M-V": [12.0, 12.9, "at once", "at once"], "spread": [2.5, null, null, null]}}, "log10_rate_per_site_per_second": {"r²SCAN+rVV10": [-13.6, -8.2, -4.6, -1.9], "rev-vdW-DF2": [-11.7, -6.7, -3.3, -0.8], "optB88-vdW": [-11.8, -6.8, -3.4, -0.9], "HSE06-D3(BJ)": [-14.4, -8.9, -5.1, -2.4], "ωB97M-V": [-15.1, -9.5, -5.7, -2.9], "spread": [3.4, 2.8, 2.4, 2.1]}}]}, "run_times": ["r²SCAN+rVV10 relaxation, with the learned potential PET-MAD choosing the steps, 2 runs (98 to 110 atoms): 32 to 34 s each on 16 vCPUs (AMD EPYC).", "r²SCAN+rVV10 single point, with a search for lower electronic states, 5 runs (98 to 110 atoms): 39 to 223 s each on 16 vCPUs (AMD EPYC, Intel Xeon).", "search for the step's paths with the learned potential PET-MAD and D3(BJ) (110 atoms): 2,484 s on 32 vCPUs (Intel Xeon).", "r²SCAN+rVV10 search for saddles and their ends in the DFT code, with the learned potential PET-MAD choosing the steps (110 atoms): 681 s on 16 vCPUs (AMD EPYC).", "r²SCAN+rVV10 relaxation of a molecule in the DFT code, with the learned potential PET-MAD choosing the steps (12 atoms): 21 s on 8 vCPUs (AMD EPYC).", "r²SCAN+rVV10 single point of a molecule in the DFT code, with a search for lower electronic states (12 atoms): 63 s on 8 vCPUs (AMD EPYC).", "rev-vdW-DF2 single point of a molecule in the DFT code, with a search for lower electronic states (12 atoms): 37 s on 8 vCPUs (AMD EPYC).", "optB88-vdW single point of a molecule in the DFT code, with a search for lower electronic states (12 atoms): 37 s on 8 vCPUs (AMD EPYC).", "HSE06-D3(BJ) single point of a molecule in the DFT code, with a search for lower electronic states (12 atoms): 47 s on 8 vCPUs (AMD EPYC).", "ωB97M-V single point of a molecule in the DFT code, with a search for lower electronic states (12 atoms): 115 s on 8 vCPUs (AMD EPYC).", "rev-vdW-DF2 single point, with a search for lower electronic states (110 atoms): 44 s on 16 vCPUs (AMD EPYC).", "optB88-vdW single point, with a search for lower electronic states (110 atoms): 68 s on 16 vCPUs (Intel Xeon).", "HSE06-D3(BJ) single point, with a search for lower electronic states (110 atoms): 156 s on 16 vCPUs (AMD EPYC).", "ωB97M-V single point, with a search for lower electronic states (110 atoms): 1,106 s on 16 vCPUs (Intel Xeon).", "rev-vdW-DF2 single points on 3 structures in the DFT code, with a search for lower electronic states (110 atoms): 200 s on 16 vCPUs (Intel Xeon).", "optB88-vdW single points on 3 structures in the DFT code, with a search for lower electronic states (110 atoms): 111 s on 16 vCPUs (AMD EPYC).", "HSE06-D3(BJ) single points on 3 structures in the DFT code, with a search for lower electronic states (110 atoms): 915 s on 16 vCPUs (Intel Xeon).", "ωB97M-V single points on 3 structures in the DFT code, with a search for lower electronic states (110 atoms): 3,374 s on 16 vCPUs (Intel Xeon).", "r²SCAN+rVV10 force constants by finite differences in the DFT code, 4 runs (98 to 110 atoms): 281 to 2,694 s each on 16 vCPUs (Intel Xeon).", "r²SCAN+rVV10 force constants by finite differences in the DFT code (12 atoms): 776 s on 8 vCPUs (Intel Xeon)."]}